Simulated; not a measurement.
{"formula": "Gd3Pd6Sb5", "space_group": "Pmmn", "property": "magnetic ground state among collinear orders", "method": {"name": "r²SCAN", "program": "dft", "known_error": "On compounds whose moments are Gd's in our tests, it told rightly whether a magnet has a net moment or is an antiferromagnet in 74 of 88, and gave a net moment to 14 of the 68 antiferromagnets. Its competing phases and elements may have used any of our builds. Put on one zero, their energies agreed within 0.13 meV per atom in nine of ten, but about one magnetic run in fifty ended in another state."}, "notes": ["The moments are spins alone, and a site's is that within a sphere whose radius is about 0.4 of its atom's shortest bond.", "A label such as Gd1 counts that element's sites, in the structure's order.", "The values with spin–orbit coupling rest on a further run, with no atom moved and the spins started along c. All the others leave it out.", "r²SCAN can choose the wrong magnetic order in a metal."], "caution": "Some of these results are doubtful; see the notes after them.", "structure": {"origin_choice": 2, "cell": {"a": 4.399, "b": 13.285, "c": 10.15}, "sites": [["Gd", "2a", 0.25, 0.25, 0.2453], ["Gd", "4e", 0.25, 0.5738, 0.2451], ["Pd", "2b", 0.25, 0.75, 0.0205], ["Pd", "2b", 0.25, 0.75, 0.4684], ["Pd", "4e", 0.25, 0.089, 0.9894], ["Pd", "4e", 0.25, 0.5693, 0.6074], ["Sb", "2a", 0.25, 0.25, 0.825], ["Sb", "4e", 0.25, 0.1228, 0.5243], ["Sb", "4e", 0.25, 0.5886, 0.8614]], "relaxed_in": "r²SCAN", "starting_structure": "a calculated one from the Open Quantum Materials Database"}, "values": {"magnetic_order": "ferrimagnetic", "kind_of_order_is_decided_in_this_method": false, "net_moment_μB_per_formula_unit": 7.16, "magnetisation_T": 0.28, "site_moments_μB": {"Gd1": 7.12, "Gd2": [7.11, -7.11]}, "spin_polarisation_at_fermi_level_percent": -3, "with_spin_orbit": {"sizes_of_spin_moments_μB": {"Gd": 7.09}, "net_spin_moment_μB_per_formula_unit": 7.17}, "without_it_on_the_same_k_points": {"sizes_of_spin_moments_μB": {"Gd": 7.12}, "net_spin_moment_μB_per_formula_unit": 7.19}, "list_of_orders": [{"order": "spins opposed in none of the Gd1–Gd2 pairs at 4.30 Å, none of the Gd2–Gd2 pairs at 4.68 Å and all at 5.78 Å", "energy_meV_per_magnetic_atom": -7.0}, {"order": "the ground state's order (spins opposed in half of the Gd1–Gd2 pairs at 4.30 Å, all of the Gd2–Gd2 pairs at 4.68 Å and all at 5.78 Å)", "energy_meV_per_magnetic_atom": -6.5}, {"order": "spins opposed in 3/4 of the Gd1–Gd2 pairs at 4.30 Å, half of the Gd2–Gd2 pairs at 4.68 Å and half at 5.78 Å", "energy_meV_per_magnetic_atom": -5.5}, {"order": "spins opposed in all of the Gd1–Gd2 pairs at 4.30 Å, none of the Gd2–Gd2 pairs at 4.68 Å and none at 5.78 Å", "energy_meV_per_magnetic_atom": -4.5}, {"order": "parallel spins", "energy_meV_per_magnetic_atom": 0}]}, "ground_state": {"method": "r²SCAN", "program": "dft", "energy_above_hull_meV_per_atom": 37}, "notes_on_the_results": {"notes": ["By their coarse meshes of k-points, the list's energies can be several meV off.", "The polarisation is averaged over about 0.1 eV, and is negative since it favours the minority spin.", "The magnetic order is undecided, since the lowest states are too close to rank with confidence. One of them has opposed spins and no net moment, and the values are for another. Spins are opposed in half of the Gd1–Gd2 pairs at 4.30 Å and in none of the Gd1–Gd1 pairs at 4.40 Å.", "This is the lowest state found from 20 collinear starts. The list's distances and energies, per Gd, are from rougher runs with fewer k-points, on the structure relaxed from parallel spins. With the full k-points, and relaxed only where that promised a gain, this state lies 6.4 meV per Gd below parallel spins. Relaxing this order promised next to no gain, so its structure is the one to which the parallel start relaxed. The order that is lowest in the list ends 0.3 meV per Gd above this one. The list leaves out further states, from −5.4 up."]}}